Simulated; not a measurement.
{"formula": "TbBi", "space_group": "Fm-3m", "property": "Seebeck coefficient against doping and temperature", "of": {"carriers": "holes"}, "method": {"name": "Boltzmann equation at a constant relaxation time, on r²SCAN's bands with spin–orbit coupling and without rVV10", "program": "VASP 6.6.1 and BoltzTraP2 26.3.1", "known_error": "In our tests on six undoped semimetals at 300 K, it had the wrong sign in four, and missed the measured coefficients by 9 to 177 μV/K. In later tests with our DFT code on ScAs and WSi₂, whose bands overlap by over 1 eV, it had the right signs, and missed their small coefficients by up to 7 μV/K. Our only test on a doped crystal whose bands overlap by over 0.1 eV in r²SCAN was Cu₃SbSe₄, which is really a semiconductor, and there it missed measured coefficients by up to 340 μV/K."}, "notes": ["The bands are VASP's, with its own PAW files, since our DFT code can't give spin–orbit coupling with the PAW files that we made to hold 4f in the core. So their gap without the coupling can differ from the ground state's.", "Each mass is that of one parabolic band with as many holes and the same conductivity or Seebeck coefficient. Those are of the holes alone, and count the undoped crystal's own among them.", "While one sign of carrier conducts, the coefficient depends on how the relaxation time changes with energy, and not on its length. The second set of values has scattering in proportion to the density of states, which in doped crystals missed measurements by more, nearly always falling short, and sometimes had the wrong sign. Among undoped semimetals it had the measured sign in CoSi, NbP, NbAs, TaAs and ScAs, but on r²SCAN's bands not in Fe₂VAl.", "Doping only moves the Fermi level in the static crystal's bands, which is crude at 10²¹ per cm³. Phonon drag and polarons are left out, and whether the crystal can be so doped or so heated isn't calculated.", "The remaining notes are on the crystal's structure and ground state.", "Tb is calculated as trivalent, with its 4f electrons held in the core, so their moment and levels are left out. Its PAW file is pslibrary's, regenerated with an added f projector that was set by agreement with VASP.", "The ground state's values with spin–orbit coupling are our DFT code's without it, plus the changes that VASP finds in r²SCAN, since our DFT code can't add it with our PAW files that hold 4f electrons in the core."], "caution": "Some of these results are doubtful; see the notes after them.", "values": {"net_doping_per_cm3": [1e+18, 1e+19, 1e+20, 1e+21], "seebeck_coefficient_microvolt_per_K": {"300 K": [-7, -7, -6, 0], "600 K": [-13, -13, -12, 1], "900 K": [-18, -18, -16, 4]}, "seebeck_coefficient_with_scattering_by_density_of_states_microvolt_per_K": {"300 K": [0, 0, 1, 1], "600 K": [1, 1, 1, 1], "900 K": [1, 1, 1, 1]}, "conductivity_over_relaxation_time_1e18_per_ohm_m_s": {"300 K": [130, 130, 130, 120], "600 K": [130, 130, 130, 120], "900 K": [140, 130, 130, 120]}, "undoped_seebeck_coefficient_microvolt_per_K": {"300 K": -7, "600 K": -13, "900 K": -18}, "undoped_seebeck_coefficient_with_scattering_by_density_of_states_microvolt_per_K": {"300 K": 0, "600 K": 1, "900 K": 1}, "undoped_conductivity_over_relaxation_time_1e18_per_ohm_m_s": {"300 K": 130, "600 K": 130, "900 K": 140}, "undoped_carriers_of_each_sign_per_cm3": {"300 K": 6.1e+20, "600 K": 6.3e+20, "900 K": 6.6e+20}, "fermi_level_below_the_valence_band_top_eV": {"300 K": [0.95, 0.96, 0.98, 1.19], "600 K": [0.96, 0.96, 0.98, 1.19], "900 K": [0.96, 0.96, 0.98, 1.19]}, "conductivity_mass_in_electron_masses": {"300 K": [0.27, 0.27, 0.27, 0.34], "600 K": [0.27, 0.27, 0.28, 0.34], "900 K": [0.28, 0.28, 0.28, 0.34]}, "seebeck_mass_in_electron_masses": {"300 K": [0.3, 0.3, 0.31, 0.4], "600 K": [0.31, 0.31, 0.31, 0.43], "900 K": [0.32, 0.32, 0.33, 0.46]}, "highest_power_factor_over_relaxation_time_1e10_W_per_m_K2_s": {"600 K": 0.0099, "900 K": 0.16}, "doping_at_that_power_factor_per_cm3": {"600 K": 1e+21, "900 K": 1e+21}, "seebeck_coefficient_at_that_power_factor_microvolt_per_K": {"600 K": 1, "900 K": 4}, "overlap_of_these_bands_eV": 1.39}, "structure": {"cell": {"a": 6.292}, "sites": [["Tb", "4a", 0, 0, 0], ["Bi", "4b", 0.5, 0.5, 0.5]], "relaxed_in": "r²SCAN+rVV10", "starting_structure": "a measured one from the Crystallography Open Database"}, "ground_state": {"method": "r²SCAN+rVV10", "program": "our DFT code", "energy_above_hull_meV_per_atom": 0, "magnetic_order_without_4f_moments": "none"}, "notes_on_the_results": {"notes": ["The undoped crystal's own electrons and holes change the coefficient by 10 μV/K or more up to 10²¹ per cm³ at 300 K, up to 10²¹ at 600 K and up to 10²¹ at 900 K, and the second set's often at heavier doping and lower temperature too. Those values, of which some even have their sign reversed, hang on the overlap, and on giving electrons and holes the same relaxation time. r²SCAN can close a real gap. In our DFT code and without spin–orbit coupling, HSE06 gives these bands no gap.", "The bands have an overlap of 1.39 eV, against an overlap of 1.04 eV without spin–orbit coupling. A narrow gap or an overlap can change much with the method, and these results with it. The 4f electrons of Tb are held in the core. That leaves out their moments, which would scatter the carriers, and their levels, which may lie in the gap and trap them.", "Within 0.3 eV of their top, the valence bands have maxima at Γ (one valley, shared by 2 bands).", "BoltzTraP2 interpolated the bands from 624 k-points that symmetry leaves distinct, and misses further points in and around the overlap by about 1 meV.", "If the real crystal has a gap, even HSE06 may leave it too narrow or closed, since the structure was relaxed without one, which can move the bonds that set it.", "The undoped values hang on the overlap, and the coefficient above all on the assumption that electrons and holes have the same relaxation time. At 600 and 900 K the two sets disagree even in its sign, so the bands alone don't settle it.", "The highest power factor is sought among the dopings of 10¹⁷ to 10²¹ per cm³ that give the coefficient the carriers' own sign, and leave the Fermi level within 0.5 eV of the overlap. At 600 and 900 K it is still rising at one of those limits. At 300 K there is no such doping. At 600 and 900 K its coefficient is under 100 μV/K in size, so the carriers' own conduction of heat would leave a poor thermoelectric."]}, "run_times": {"this_property": ["VASP, r²SCAN single point, 2 runs (2 atoms): 18 s (4×4×4 k-mesh, light settings) and 35 s (12×12×12 k-mesh) on 4 vCPUs (AMD EPYC).", "VASP, r²SCAN single point with band energies (2 atoms, 9×9×9 k-mesh, bands at 72 k-points): 52 s on 4 vCPUs (AMD EPYC).", "VASP, r²SCAN+SOC single point with band energies, 4 runs (2 atoms, 9×9×9 k-mesh): from 4.6 min (bands at 35 k-points) to 17 min (bands at 243 k-points) on 4 vCPUs (AMD EPYC), summing to 50 min.", "BoltzTraP2, band interpolation and Boltzmann transport (2 atoms, 8 bands, 624 irreducible k-points): 42 s on 4 vCPUs (AMD EPYC).", "BoltzTraP2, band interpolation and search for valleys (2 atoms, 8 bands, 624 irreducible k-points): 39 s on 4 vCPUs (AMD EPYC).", "Together these used 3.5 vCPU-hours."]}}